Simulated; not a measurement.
{"formula": "TaNiGa", "space_group": "F-43m", "property": "electronic permittivity and Born charges", "method": {"name": "HSE06 perturbation theory, with the ions held, on the structure from r²SCAN", "program": "dft", "known_error": "In our tests of HSE06 on 19 crystals without moments, the electronic permittivity was typically 2% from the measured one, and at worst 35% too low."}, "notes": ["The indices and the reflectance, at normal incidence, hold well below the gap and above the vibrations, and the polarisability is by Clausius and Mossotti's relation.", "The structure's stability wasn't tested in HSE06.", "The values leave out spin–orbit coupling.", "The remaining notes are on the crystal's structure and ground state.", "In an intermetallic compound, boride, carbide or silicide of a transition metal, the gap in r²SCAN can be too wide as well as too narrow.", "With spin–orbit coupling a gap in r²SCAN is usually too narrow, so it needn't be nearer the real one than the gap without."], "caution": "Some of these results are doubtful; see the notes after them.", "values": {"electronic_permittivity": 25.1, "refractive_index": 5.01, "principal_refractive_indices": [5.011, 5.011, 5.011], "birefringence": 0.0, "reflectance_below_the_gap": 0.445, "electronic_polarisability_Å3_per_formula_unit": 9.82, "electronic_permittivity_tensor": [[25.1, 0, 0], [0, 25.1, 0], [0, 0, 25.1]], "born_charges_e": [{"site": "Ta", "mean": 3.93}, {"site": "Ni", "mean": -4.41}, {"site": "Ga", "mean": 0.48}]}, "structure": {"cell": {"a": 5.699}, "sites": [["Ta", "4a", 0, 0, 0], ["Ni", "4c", 0.25, 0.25, 0.25], ["Ga", "4b", 0.5, 0.5, 0.5]], "relaxed_in": "r²SCAN", "starting_structure": "a calculated one from the Alexandria database"}, "ground_state": {"method": "r²SCAN", "program": "dft", "energy_above_hull_meV_per_atom": 0, "magnetic_order": "none"}, "notes_on_the_results": {"notes": ["Where the gap without exact exchange is narrow or closed, as it is here, HSE06's electronic permittivity can be far off."]}, "run_times": {"this_property": ["HSE06 single point (3 atoms, 6×6×6 k-mesh): 7 s on 16 vCPUs (AMD EPYC).", "HSE06 DFPT permittivity and Born charges with their ground state (3 atoms, 6×6×6 k-mesh, 8×8×8 non-uniform k-mesh for the field's response in a reduced basis, 3×3×3 k-mesh for the exact exchange in that response): 83 s on 16 vCPUs (AMD EPYC).", "Together these used 24 vCPU-minutes."]}}